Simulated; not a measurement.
{"formula": "Ag14AlSi", "space_group": "Amm2", "property": "relaxed structure and formation energy", "method": {"name": "r²SCAN", "program": "dft", "known_error": "On alloys and other crystals with few anions or none in our tests, it missed measured formation enthalpies by 0.05 eV per atom and volumes by 1.5% on average. Its competing phases and elements may have used any of our builds. Put on one zero, their energies agreed within 0.13 meV per atom in nine of ten, but about one magnetic run in fifty ended in another state."}, "notes": ["A learned potential took the relaxation's first steps, and DFT finished it. No distortion of lower symmetry was looked for, except any that an order of spins or orbitals brings, so the crystal may be unstable against one.", "The hull is built from a list of measured and predicted phases of these elements, in the same method. Most of those were relaxed by a learned potential and then loosely by DFT, which in a few left the potential's cell as it was.", "In our tests the cohesive energies of 22 transition metals missed by 0.4 eV per atom on average, and a compound carries its elements' errors in proportion.", "The states at the Fermi level are averaged over about 0.1 eV.", "A label such as Ag1 counts that element's sites, in the structure's order.", "The formation energy is relative to fcc Ag, fcc Al and diamond Si.", "Our list of phases has no other structure of this formula, so none was compared."], "structure": {"cell": {"a": 9.377, "b": 5.787, "c": 10.023}, "sites": [["Ag", "2a", 0, 0, 0], ["Ag", "2a", 0, 0, 0.5], ["Ag", "4c", 0.2499, 0, 0.6694], ["Ag", "4c", 0.2499, 0, 0.1686], ["Ag", "4d", 0, 0.2499, 0.2516], ["Ag", "4e", 0.5, 0.2498, 0.5889], ["Ag", "8f", 0.2579, 0.2504, 0.4166], ["Al", "2b", 0.5, 0, 0.8344], ["Si", "2b", 0.5, 0, 0.3358]], "relaxed_in": "r²SCAN", "before_relaxation": {"source": "a guess, made by putting other elements into a known structure and scaling its cell", "space_group": "Amm2", "cell": {"a": 9.369, "b": 5.945, "c": 9.994}, "sites": [["Ag", "2a", 0, 0, 0], ["Ag", "2a", 0, 0, 0.4995], ["Ag", "4c", 0.2458, 0, 0.6726], ["Ag", "4c", 0.251, 0, 0.1726], ["Ag", "4d", 0, 0.2483, 0.25], ["Ag", "4e", 0.5, 0.248, 0.5925], ["Ag", "8f", 0.2503, 0.249, 0.422], ["Al", "2b", 0.5, 0, 0.8425], ["Si", "2b", 0.5, 0, 0.3438]]}}, "values": {"formation_energy_eV_per_atom": 0.047, "energy_above_hull_meV_per_atom": 67, "cohesive_energy_eV_per_atom": 2.98, "band_gap_eV": 0.0, "states_at_fermi_level_per_eV_per_atom": 0.27, "unenhanced_sommerfeld_coefficient_mJ_per_K2_per_mol_of_atoms": 0.63, "density_g_per_cm3": 9.56, "volume_Å3_per_atom": 16.99, "magnetic_order": "none", "dimensions_of_bonding": 3, "is_polar": true, "nearest_neighbours_Å": {"Ag–Al": 2.81, "Ag–Si": 2.81, "Ag–Ag": 2.85}, "neighbours": {"Ag1, Ag2 and Ag5": "12 Ag at 2.87 to 2.94 Å [anticuboctahedron]", "Ag3": "11 Ag (6 at 2.87, 3 at 2.89 and 2 at 2.92 Å) and 1 Al at 2.87 Å [cuboctahedron]", "Ag4": "11 Ag at 2.87 to 2.91 Å and 1 Si at 2.88 Å [cuboctahedron]", "Ag6": "8 Ag at 2.85 to 2.90 Å, 2 Al at 2.85 and 2.93 Å and 2 Si at 2.87 and 2.92 Å [anticuboctahedron]", "Ag7": "1 Si at 2.81 Å, 1 Al at 2.81 Å and 10 Ag at 2.85 to 2.94 Å [cuboctahedron]", "Al": "10 Ag at 2.81 to 2.93 Å and 2 Si at 2.89 Å [anticuboctahedron]", "Si": "10 Ag at 2.81 to 2.92 Å and 2 Al at 2.89 Å [anticuboctahedron]"}, "lowest_mixture_of_other_formulas": [{"formula": "Ag", "share_of_atoms": 0.625}, {"formula": "Ag4Al", "space_group": "P2_13", "share_of_atoms": 0.312, "formation_energy_eV_per_atom": -0.062, "structure_is_by_analogy": true}, {"formula": "Si", "share_of_atoms": 0.062}], "energy_above_that_mixture_meV_per_atom": 67}, "notes_on_the_results": {"notes": ["No lower state came from starting with parallel spins."]}, "run_times": {"relaxation_and_ground_state": ["The learned potential PET-MAD, first guess at the structure, which DFT may not use (16 atoms): 13 s on 4 vCPUs (AMD EPYC).", "r²SCAN single point, 2 runs (16 atoms): 35 s (120 k-points, light settings) and 56 s (32 k-points, spin-polarised) on 4 vCPUs (Intel Xeon).", "r²SCAN single point, 3 runs (16 atoms): from 25 s (120 k-points, spin-polarised, light settings) to 68 s (864 k-points) on 16 vCPUs (Intel Xeon), summing to 2.0 min.", "r²SCAN relaxation, 2 runs (16 atoms): 10 s (144 k-points, 5 steps) and 70 s (864 k-points, 4 steps) on 16 vCPUs.", "r²SCAN single point with band energies (16 atoms, 180 k-points, bands at 154 k-points): 20 s on 16 vCPUs (AMD EPYC).", "Together these used 66 vCPU-minutes."]}}